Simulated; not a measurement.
{"formula": "SrBi6V4O20", "space_group": "P-1", "property": "electric field gradients and quadrupole couplings", "method": {"name": "r²SCAN", "program": "dft", "known_error": "In our tests on 74 crystals, 83 quadrupole couplings of various elements lay typically 10% from the measured ones, and within 25% four times in five, though small ones can be far off."}, "notes": ["The gradients are for atoms at rest. Vzz is the tensor's principal value of largest size. A coupling is the size of eQVzz/h, for the isotope's tabulated quadrupole moment Q (Stone, IAEA, INDC(NDS)-0833, 2021, and for Bi arXiv:2503.19488). A site's number counts its element's sites in the structure's order. The gradients are calculated with harder PAW data than usual, which can change the gradients at elements other than Bi by about a tenth.", "Spin–orbit coupling is left out, which can move the gradients at and beside Bi. In our tests it moved some heavy elements' by next to nothing, and Bi's in Bi₂Se₃ by over half.", "The remaining notes are on the crystal's structure and ground state.", "With spin–orbit coupling a gap in r²SCAN is usually too narrow, so it needn't be nearer the real one than the gap without."], "caution": "Some of these results are doubtful; see the notes after them.", "values": {"sites": {"Sr": {"Vzz_1e21_V_per_m2": 4.19, "asymmetry": 0.9, "isotope": "87Sr", "quadrupole_coupling_size_MHz": 30.9, "highest_NQR_line_MHz": 4.8}, "Bi1": {"Vzz_1e21_V_per_m2": -52.3, "asymmetry": 0.48, "Vzz_axis": "at 19° to its shortest bond (to O)", "isotope": "209Bi", "quadrupole_coupling_size_MHz": 533, "highest_NQR_line_MHz": 87.2}, "Bi2": {"Vzz_1e21_V_per_m2": -51.8, "asymmetry": 0.17, "Vzz_axis": "at 17° to its shortest bond (to O)", "isotope": "209Bi", "quadrupole_coupling_size_MHz": 529, "highest_NQR_line_MHz": 87.9}, "Bi3": {"Vzz_1e21_V_per_m2": -29.8, "asymmetry": 0.36, "Vzz_axis": "at 31° to its shortest bond (to O)", "isotope": "209Bi", "quadrupole_coupling_size_MHz": 304, "highest_NQR_line_MHz": 50.2}, "V1": {"Vzz_1e21_V_per_m2": 1.94, "asymmetry": 0.46, "isotope": "51V", "quadrupole_coupling_size_MHz": 2.44, "highest_NQR_line_MHz": 0.511}, "V2": {"Vzz_1e21_V_per_m2": -2.3, "asymmetry": 0.78, "isotope": "51V", "quadrupole_coupling_size_MHz": 2.89, "highest_NQR_line_MHz": 0.579}, "O1": {"Vzz_1e21_V_per_m2": -2.23, "asymmetry": 0.36, "isotope": "17O", "quadrupole_coupling_size_MHz": 1.38, "highest_NQR_line_MHz": 0.404}, "O2": {"Vzz_1e21_V_per_m2": 2.7, "asymmetry": 0.3, "isotope": "17O", "quadrupole_coupling_size_MHz": 1.67, "highest_NQR_line_MHz": 0.493}, "O3": {"Vzz_1e21_V_per_m2": 3.46, "asymmetry": 0.22, "isotope": "17O", "quadrupole_coupling_size_MHz": 2.14, "highest_NQR_line_MHz": 0.636}, "O4": {"Vzz_1e21_V_per_m2": -3.29, "asymmetry": 0.14, "isotope": "17O", "quadrupole_coupling_size_MHz": 2.04, "highest_NQR_line_MHz": 0.608}, "O5": {"Vzz_1e21_V_per_m2": -2.31, "asymmetry": 0.58, "isotope": "17O", "quadrupole_coupling_size_MHz": 1.43, "highest_NQR_line_MHz": 0.406}, "O6": {"Vzz_1e21_V_per_m2": -5.95, "asymmetry": 0.53, "isotope": "17O", "quadrupole_coupling_size_MHz": 3.68, "highest_NQR_line_MHz": 1.05}, "O7": {"Vzz_1e21_V_per_m2": 3.28, "asymmetry": 0.19, "isotope": "17O", "quadrupole_coupling_size_MHz": 2.03, "highest_NQR_line_MHz": 0.605}, "O8": {"Vzz_1e21_V_per_m2": 3.9, "asymmetry": 0.43, "isotope": "17O", "quadrupole_coupling_size_MHz": 2.42, "highest_NQR_line_MHz": 0.701}, "O9": {"Vzz_1e21_V_per_m2": -4.45, "asymmetry": 0.39, "isotope": "17O", "quadrupole_coupling_size_MHz": 2.75, "highest_NQR_line_MHz": 0.803}, "O10": {"Vzz_1e21_V_per_m2": 3.16, "asymmetry": 0.2, "isotope": "17O", "quadrupole_coupling_size_MHz": 1.96, "highest_NQR_line_MHz": 0.582}}}, "structure": {"cell": {"a": 7.149, "b": 7.95, "c": 9.384, "alpha": 106.65, "beta": 93.75, "gamma": 112.68}, "sites": [["Sr", "1a", 0, 0, 0], ["Bi", "2i", 0.2008, 0.7104, 0.6705], ["Bi", "2i", 0.3438, 0.1264, 0.519], ["Bi", "2i", 0.4235, 0.7913, 0.0713], ["V", "2i", 0.0533, 0.275, 0.7596], ["V", "2i", 0.3446, 0.3945, 0.2607], ["O", "2i", 0.0529, 0.791, 0.4258], ["O", "2i", 0.1059, 0.2439, 0.2741], ["O", "2i", 0.1296, 0.8314, 0.1447], ["O", "2i", 0.1692, 0.5254, 0.837], ["O", "2i", 0.2318, 0.1804, 0.7575], ["O", "2i", 0.3345, 0.9097, 0.8959], ["O", "2i", 0.3541, 0.3048, 0.0751], ["O", "2i", 0.3745, 0.6313, 0.3143], ["O", "2i", 0.4453, 0.9636, 0.6281], ["O", "2i", 0.4691, 0.6257, 0.6305]], "relaxed_in": "r²SCAN", "starting_structure": "a calculated one from the Materials Project"}, "ground_state": {"method": "r²SCAN", "program": "dft", "energy_above_hull_meV_per_atom": 0, "magnetic_order": "none"}, "notes_on_the_results": {"notes": ["By Löwdin's projections, Bi1's p orbital along the axis of Vzz holds 0.63 electrons, and the two across it 0.49 each on average; Bi2's p orbital along the axis of Vzz holds 0.63 electrons, and the two across it 0.49 each on average; Bi3's p orbital along the axis of Vzz holds 0.55 electrons, and the two across it 0.48 each on average. These counts move charge from anions to cations, so they compare only between sites with like neighbours, and to about 0.03 electron. In our tests an imbalance of under 0.2 electron followed the gradient poorly.", "Where the asymmetry is near 1, Vzz's sign and axis say little.", "The remaining notes are on the crystal's structure and ground state.", "The ground state's band edges weren't searched for again with spin–orbit coupling, so its gap with that may be too wide.", "Without spin–orbit coupling, a wide gap in r²SCAN of an oxide of Bi is typically within about 10% of the measured edge of absorption."]}, "run_times": {"this_property": ["r²SCAN single point with electric field gradients (31 atoms, 100 k-points, 800 eV cutoff): 78 s on 16 vCPUs (AMD EPYC).", "r²SCAN single point (31 atoms, 100 k-points): 37 s on 16 vCPUs (AMD EPYC).", "Together these used 31 vCPU-minutes."]}}